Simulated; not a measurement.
{"formula": "LiSr4Tl3", "space_group": "R-3m", "property": "Bader charges", "method": {"name": "r²SCAN, with Bader's analysis of the density", "program": "our DFT code", "known_error": "In our tests on over 100 crystals, our DFT code's and VASP's mean charges of an element differed by 0.01 e in the median, and by about 0.3 e at most, in perchlorates, where our DFT code's match a calculation with all the electrons."}, "notes": ["Sites are numbered by element in the order of the structure's list, and are given only where an element's atoms differ by 0.05 e or more.", "A Bader charge is not an oxidation state: in a salt it's usually smaller, and in an alloy it also counts how the atoms share the space.", "Our own script averages the atoms' charges, and gives any maximum of the density on a bond between two like atoms of a non-metal or metalloid to those atoms.", "Electrons between the atoms, as in an electride, count as an atom's unless the density has a maximum there.", "The values leave out spin–orbit coupling."], "caution": "The crystal's structure or ground state is in some doubt; see the notes after the results.", "values": {"mean_charges_e": {"Li": 0.82, "Sr": 1.25, "Tl": -1.94}, "charges_of_unlike_sites_e": {"Tl1": -1.28, "Tl2": -2.27}, "mean_basin_volumes_Å3": {"Li": 5.4, "Sr": 23.6, "Tl": 57.7}}, "structure": {"cell": {"a": 5.775, "c": 28.351}, "sites": [["Li", "3a", 0, 0, 0], ["Sr", "6c", 0, 0, 0.1278], ["Sr", "6c", 0, 0, 0.3781], ["Tl", "3b", 0, 0, 0.5], ["Tl", "6c", 0, 0, 0.2548]], "relaxed_in": "r²SCAN", "starting_structure": "a calculated one from the Alexandria database"}, "ground_state": {"method": "r²SCAN", "program": "our DFT code", "energy_above_hull_meV_per_atom": 2, "magnetic_order": "ferrimagnetic"}, "notes_on_the_results": {"notes": ["The remaining notes are on the crystal's structure and ground state.", "DFT often gives a metal weak moments that the real one lacks, so this one's may not be real.", "Spin–orbit coupling takes the ground state's density of states at the Fermi level from 0.49 to 0.60 per eV per atom."]}, "run_times": {"this_property": ["Our DFT code, r²SCAN single point with Bader charges (8 atoms, 392 k-points, spin-polarised): 35 s on 16 vCPUs (Intel Xeon)."]}}